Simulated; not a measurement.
{"formula": "V4MoAl", "space_group": "P4/mmm", "property": "electric field gradients and quadrupole couplings", "method": {"name": "r²SCAN", "program": "dft", "known_error": "In our tests on 74 crystals, none a known magnet or with a U, 83 quadrupole couplings lay typically 10% from the measured ones, but small ones can be far off, and in four salts with nearly degenerate d orbitals Fe's Mössbauer splittings were mostly 1.6 to 3 times too large."}, "notes": ["The gradients are for atoms at rest. Vzz is the tensor's principal value of largest size. A coupling is the size of eQVzz/h, for the isotope's tabulated quadrupole moment Q (Stone, IAEA, INDC(NDS)-0833, 2021). A site's number counts its element's sites in the structure's order.", "The gradients are those of the magnetic state, whose order, uneven filling of the orbitals or slight distortion can give a site a gradient or an asymmetry that the structure's symmetry forbids. Where it makes a site's atoms differ, the largest is given. An NQR line leaves out the hyperfine field of that order, which would split it.", "The remaining notes are on the crystal's structure and ground state.", "r²SCAN can give a metal moments that are too large, or that the real one lacks, and can choose the wrong order.", "r²SCAN's large moments on V made several metals' volumes over 5% too large in our tests."], "caution": "Some of these results are doubtful; see the notes after them.", "values": {"sites": {"V1": {"Vzz_1e21_V_per_m2": -0.04, "asymmetry": 0.0, "isotope": "51V", "quadrupole_coupling_size_MHz": 0.056, "highest_NQR_line_MHz": 0.012}, "V2": {"Vzz_1e21_V_per_m2": 0.37, "asymmetry": 0.0, "isotope": "51V", "quadrupole_coupling_size_MHz": 0.462, "highest_NQR_line_MHz": 0.099}, "Mo": {"Vzz_1e21_V_per_m2": -0.84, "asymmetry": 0.0, "isotope": "95Mo", "quadrupole_coupling_size_MHz": 0.448, "highest_NQR_line_MHz": 0.135}, "Al": {"Vzz_1e21_V_per_m2": -1.28, "asymmetry": 0.0, "Vzz_axis": "along c (towards a neighbouring V)", "isotope": "27Al", "quadrupole_coupling_size_MHz": 4.55, "highest_NQR_line_MHz": 1.37}}}, "structure": {"cell": {"a": 3.07, "c": 9.075}, "sites": [["V", "2g", 0, 0, 0.323], ["V", "2h", 0.5, 0.5, 0.1676], ["Mo", "1a", 0, 0, 0], ["Al", "1d", 0.5, 0.5, 0.5]], "relaxed_in": "r²SCAN", "starting_structure": "a calculated one from the Open Quantum Materials Database"}, "ground_state": {"method": "r²SCAN", "program": "dft", "energy_above_hull_meV_per_atom": 54, "magnetic_order": "antiferromagnetic"}, "notes_on_the_results": {"notes": ["By Löwdin's projections, Al's p orbital along the axis of Vzz holds 1.00 electrons, and the two across it 0.84 each on average. These counts move charge from anions to cations, so they compare only between sites with like neighbours, and to about 0.03 electron. In our tests an imbalance of under 0.2 electron followed the gradient poorly.", "At V1, V2 and Mo, a coarser mesh of k-points may change the gradient by up to a quarter, or by 0.04 × 10²¹ V/m² where it is small."]}, "run_times": {"this_property": ["r²SCAN single point with electric field gradients, 2 runs (12 atoms, spin-polarised): 13 s (512 k-points) and 29 s (1,152 k-points) on 16 vCPUs (AMD EPYC).", "r²SCAN single point (12 atoms, 512 k-points, spin-polarised): 22 s on 16 vCPUs (AMD EPYC).", "Together these used 17 vCPU-minutes."]}}